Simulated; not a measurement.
{"formula": "SrPdIn", "space_group": "Pnma", "property": "surface energy and work function", "of": {"face": "(0 0 1)", "termination": "In, with Pd at 0.52 Å beneath it as cut"}, "method": {"name": "r²SCAN on a slab", "program": "dft", "known_error": "In our r²SCAN tests, work functions were 0.2 eV too low on average and up to 0.7 (37 faces of 16 crystals), and five elements' mean surface energies within 21% of measurement; compounds' are untested."}, "notes": ["The surface stress is rough: in our test on one face of a metal, it went from 0.8 to 1.9 N/m with the mesh and the thickness.", "The slab is bare and stoichiometric. A learned potential (PET-OMat) chose its cut and starting positions, from which r²SCAN relaxed it. A reconstruction may have been missed, and no other thickness was tried."], "values": {"surface_energy_J_per_m2": 0.94, "work_function_eV": 3.58, "tensile_surface_stress_averaged_over_directions_N_per_m": 0.2, "outer_atoms_move_out_from_slab_middle_A": {"In": -0.18}}, "structure": {"cell": {"a": 7.65, "b": 4.538, "c": 8.61}, "sites": [["Sr", "4c", 0.0334, 0.25, 0.179], ["Pd", "4c", 0.2782, 0.25, 0.877], ["In", "4c", 0.144, 0.25, 0.5626]], "relaxed_in": "r²SCAN", "starting_structure": "a calculated one from the Materials Project", "slab": {"atoms": 24, "thickness_A": 17.2, "surface_cell": {"a": 4.54, "b": 7.65, "gamma": 90.0}}}, "ground_state": {"method": "r²SCAN", "program": "dft", "energy_above_hull_meV_per_atom": 0, "magnetic_order": "none"}, "notes_on_the_results": {"notes": ["The cut breaks 11.5 Pd–In (2.84 Å), 11.5 Sr–In (3.41 to 3.63 Å), 5.8 In–In (3.34 Å), 5.8 Sr–Pd (3.20 Å) and 5.8 Sr–Sr (3.86 Å) bonds per nm², for the two new faces together.", "Another cut of this face gives 0.89 J/m²."]}, "run_times": {"this_property": ["The learned potential PET-OMat, first guess at the structure, which DFT may not use (12 atoms): 10 s on 4 vCPUs (AMD EPYC).", "The learned potential PET-OMat, screening and relaxations of candidate slabs, 3 runs (at most 112 atoms): from 51 s (1 face) to 3.9 min (13 faces) on 16 vCPUs (AMD EPYC), summing to 5.8 min.", "r²SCAN relaxation in a fixed cell, 4 runs (24 atoms, cell with vacuum): from 35 s (40 k-points, 5 steps) to 44 s (40 k-points, 4 steps) on 16 vCPUs (AMD EPYC), summing to 2.7 min.", "r²SCAN single point, 7 runs: from 20 s (12 atoms, 756 k-points) to 57 s (24 atoms, 96 k-points, cell with vacuum) on 16 vCPUs (AMD EPYC), summing to 4.0 min.", "Together these used 3.3 vCPU-hours.", "These runs were for 4 cuts of its faces together."]}}